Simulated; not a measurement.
{"formula": "BaFe2O(BO3)2", "space_group": "R32", "property": "Bader charges", "method": {"name": "r²SCAN+U (U = 2.5 eV on Fe), with Bader's analysis of the density", "program": "our DFT code", "known_error": "In our tests on over 100 crystals, our DFT code's and VASP's mean charges of an element differed by 0.01 e in the median, and by about 0.3 e at most, in perchlorates, where our DFT code's match a calculation with all the electrons."}, "notes": ["Sites are numbered by element in the order of the structure's list, and are given only where an element's atoms differ by 0.05 e or more.", "A Bader charge is not an oxidation state: in a salt it's usually smaller, and in an alloy it also counts how the atoms share the space.", "Our own script averages the atoms' charges, and gives any maximum of the density on a bond between two like atoms of a non-metal or metalloid to those atoms.", "The remaining notes are on the crystal's structure and ground state.", "In our tests on oxides, the gap in r²SCAN with a U missed measured ones by 0.5 eV on average, and was about as often too wide as too narrow.", "r²SCAN+U can choose the wrong magnetic order, or give one to a crystal that really has none."], "caution": "The crystal's structure or ground state is in some doubt; see the notes after the results.", "values": {"mean_charges_e": {"Ba": 1.68, "Fe": 1.89, "B": 2.42, "O": -1.47}, "charges_of_unlike_sites_e": {"O1": -1.17, "O2": -1.52}, "mean_basin_volumes_Å3": {"Ba": 24.6, "Fe": 10.3, "B": 1.7, "O": 17.9}}, "structure": {"cell": {"a": 5.148, "c": 25.485}, "sites": [["Ba", "3a", 0, 0, 0], ["Fe", "6c", 0, 0, 0.4303], ["B", "6c", 0, 0, 0.2658], ["O", "3b", 0, 0, 0.5], ["O", "18f", 0.0405, 0.4388, 0.9348]], "relaxed_in": "r²SCAN+U (U = 2.5 eV on Fe)", "starting_structure": "a calculated one from the Alexandria database"}, "ground_state": {"method": "r²SCAN+U", "program": "our DFT code", "energy_above_hull_meV_per_atom": 61, "magnetic_order": "antiferromagnetic"}, "notes_on_the_results": {"notes": ["The basins leave out 11% of the cell, where the density is under 0.001 electrons per bohr³.", "The remaining notes are on the crystal's structure and ground state.", "In its magnetic order, a distortion shifts atoms by up to 0.01 Å, which is averaged out in the structure that is given."]}, "run_times": {"this_property": ["Our DFT code, r²SCAN+U single point with Bader charges (24 atoms, 120 k-points, spin-polarised): 40 s on 16 vCPUs (AMD EPYC)."]}}